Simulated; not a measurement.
{"formula": "Ba2LaNpS6", "space_group": "P2_1/c", "property": "Bader charges", "method": {"name": "r²SCAN+rVV10, with Bader's analysis of the density", "program": "our DFT code", "known_error": "In our tests on over 100 crystals, our DFT code's and VASP's mean charges of an element differed by 0.01 e in the median, and by about 0.3 e at most, in perchlorates, where our DFT code's match a calculation with all the electrons."}, "notes": ["A Bader charge is not an oxidation state: in a salt it's usually smaller, and in an alloy it also counts how the atoms share the space.", "Our own script averages the atoms' charges, and gives any maximum of the density on a bond between two like atoms of a non-metal or metalloid to those atoms.", "The values leave out spin–orbit coupling.", "The remaining notes are on the crystal's structure and ground state.", "A partly filled 5f shell has several states in r²SCAN, and a calculation can end in one that is up to 0.1 eV per atom above the lowest, with another gap and another ranking of the magnetic orders.", "The ground state's moments on neptunium are the spins alone, without the orbital moments that spin–orbit coupling brings. The real moments on neptunium, and their order, may be quite different, or they may vanish.", "r²SCAN puts the filled 5f levels of neptunium too high and the empty ones too low, so the real gap may be much wider than r²SCAN's.", "r²SCAN+rVV10 can choose the wrong magnetic order, or give one to a crystal that really has none."], "structure": {"cell": {"a": 7.263, "b": 7.569, "c": 12.639, "beta": 124.58}, "sites": [["Ba", "4e", 0.2698, 0.0661, 0.7506], ["La", "2a", 0, 0, 0], ["Np", "2d", 0.5, 0, 0.5], ["S", "4e", 0.1632, 0.0278, 0.2619], ["S", "4e", 0.2584, 0.6886, 0.049], ["S", "4e", 0.3656, 0.2121, 0.0528]], "relaxed_in": "r²SCAN+rVV10", "starting_structure": "a calculated one from the Alexandria database"}, "values": {"mean_charges_e": {"Ba": 1.52, "La": 1.9, "Np": 2.07, "S": -1.17}, "mean_basin_volumes_Å3": {"Ba": 27.6, "La": 20.8, "Np": 17.9, "S": 32.0}}, "ground_state": {"method": "r²SCAN+rVV10", "program": "our DFT code", "energy_above_hull_meV_per_atom": 77, "magnetic_order": "antiferromagnetic"}, "run_times": {"this_property": ["Our DFT code, r²SCAN+rVV10 single point with Bader charges (40 atoms, 36 k-points, spin-polarised): 83 s on 16 vCPUs (AMD EPYC)."]}}